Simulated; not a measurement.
{"formula": "FeGe(OH)6", "space_group": "P-1", "property": "the elastic constants, and the bulk, shear and Young's moduli", "method": {"name": "small strains, starting from the crystal as relaxed in vdW-DF3-opt2", "program": "VASP 6.6.1", "run_in": "vdW-DF3-opt2", "as_run": ["VASP strained the relaxed crystal, in vdW-DF3-opt2."], "in_general": "The cell is strained slightly along each independent direction, its atoms are relaxed, and the elastic constants are read from the stresses, in the ground state's own method and magnetic order. The moduli are Hill's means for a dense polycrystal at 0 K. They say how a perfect crystal gives at first, and nothing of when it yields or breaks. Our DFT code, VASP or ABINIT gives the forces and stresses, and our own scripts fit the constants to them. Outside our DFT code they also relax the atoms, and they correct VASP's stress for its cutoff.", "caveats": ["The real crystal is in P4₂/n, with its H disordered. This is an ordered model of it."]}, "notes": ["VASP strained the relaxed crystal, in vdW-DF3-opt2."], "structure": {"cell": {"a": 7.429, "b": 7.514, "c": 7.536, "alpha": 90.16, "beta": 90.27, "gamma": 90.3}, "sites": [["Fe", "1a", 0, 0, 0], ["Fe", "1e", 0.5, 0.5, 0], ["Fe", "1f", 0.5, 0, 0.5], ["Fe", "1g", 0, 0.5, 0.5], ["Ge", "1b", 0, 0, 0.5], ["Ge", "1c", 0, 0.5, 0], ["Ge", "1d", 0.5, 0, 0], ["Ge", "1h", 0.5, 0.5, 0.5], ["O", "2i", 0.0597, 0.4255, 0.7655], ["O", "2i", 0.075, 0.0758, 0.732], ["O", "2i", 0.0863, 0.7362, 0.9379], ["O", "2i", 0.0886, 0.7646, 0.5538], ["O", "2i", 0.2343, 0.0672, 0.417], ["O", "2i", 0.2375, 0.4333, 0.0775], ["O", "2i", 0.263, 0.0822, 0.062], ["O", "2i", 0.2649, 0.4207, 0.428], ["O", "2i", 0.4113, 0.5553, 0.7345], ["O", "2i", 0.4157, 0.9409, 0.7632], ["O", "2i", 0.4276, 0.7668, 0.0739], ["O", "2i", 0.4366, 0.7354, 0.4286], ["H", "2i", 0.0673, 0.291, 0.7577], ["H", "2i", 0.0967, 0.7396, 0.8062], ["H", "2i", 0.2027, 0.0342, 0.742], ["H", "2i", 0.2146, 0.7607, 0.5083], ["H", "2i", 0.2396, 0.0601, 0.2838], ["H", "2i", 0.2413, 0.4379, 0.2115], ["H", "2i", 0.2592, 0.2169, 0.0585], ["H", "2i", 0.2602, 0.2872, 0.4356], ["H", "2i", 0.2856, 0.5084, 0.7371], ["H", "2i", 0.298, 0.7567, 0.0353], ["H", "2i", 0.403, 0.8088, 0.7593], ["H", "2i", 0.4322, 0.7394, 0.2957]], "relaxed_in": "vdW-DF3-opt2", "starting_structure": "one from the Crystallography Open Database (Ross et al., American Mineralogist, 1988), to which we added H by geometry"}, "values": {"bulk_modulus_in_GPa": null, "shear_modulus_in_GPa": null, "Young's_modulus_in_GPa": null}, "notes_on_the_results": {"notes": ["Stiffness: no result. A strained cell's calculation didn't finish."]}, "run_times": {"this_calculation": ["VASP, vdW-DF3-opt2 single point (56 atoms, 4×4×4 k-mesh, spin-polarised): 75 min on 32 vCPUs (AMD EPYC).", "The learned potential PET-OMat, finite-difference Hessian to precondition DFT's relaxation, 5 runs (56 atoms): 33 to 45 s each on 4 vCPUs (AMD EPYC), summing to 3.3 min.", "VASP, vdW-DF3-opt2 relaxation in a fixed cell for the elastic constants, unfinished (56 atoms, 6×6×6 k-mesh, spin-polarised): 5.0 h on 32 vCPUs (AMD EPYC).", "Together these used 200 vCPU-hours."]}}